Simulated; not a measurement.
{"formula": "MgMoO4", "space_group": "C2/m", "property": "relaxed structure and ground state", "method": {"name": "r²SCANh", "program": "dft", "in_general": "The crystal is relaxed with density functional theory in a plane-wave PAW code, using r²SCANh, a hybrid of r²SCAN with a tenth of exact exchange, with spin. DFT starts from a learned potential's guess (PET-MAD or PET-OMat) where that lies near the starting structure, and from the starting structure too where the guess goes far. A few collinear magnetic orders are tried wherever a moment survives, and the relaxation keeps the starting symmetry unless such an order lowers it. All this is at 0 K, for perfectly ordered crystals, without zero-point energy, spin–orbit coupling, a Hubbard U or long-range dispersion forces. Here r²SCAN relaxes each crystal first and searches its magnetic orders. r²SCANh then relaxes it again on a coarser k-mesh, and its energy is corrected to the usual mesh by the change that r²SCAN shows between the two. That leaves an error of about 2 meV per atom in an insulator, and up to 20 in a metal. Where both functionals give a crystal no moments and a gap of over 0.15 eV, and r²SCAN shows that the coarser mesh displaces its structure, that is corrected in the same way."}, "structure": {"cell": {"a": 10.266, "b": 9.253, "c": 7.022, "beta": 107.11}, "sites": [["Mg", "4g", 0, 0.1793, 0], ["Mg", "4i", 0.2009, 0, 0.358], ["Mo", "4h", 0, 0.2499, 0.5], ["Mo", "4i", 0.2698, 0, 0.905], ["O", "4i", 0.1409, 0, 0.0391], ["O", "4i", 0.1997, 0, 0.6458], ["O", "8j", 0.0416, 0.1529, 0.3041], ["O", "8j", 0.1344, 0.3445, 0.0285], ["O", "8j", 0.1416, 0.3555, 0.6079]], "relaxed_in": "r²SCANh", "starting_structure": "a measured one from the Crystallography Open Database", "before_relaxation": {"space_group": "C2/m", "cell": {"a": 10.157, "b": 9.246, "c": 7.03, "beta": 105.9}, "sites": [["Mg", "4g", 0, 0.1766, 0], ["Mg", "4i", 0.1986, 0, 0.3593], ["Mo", "4h", 0, 0.2534, 0.5], ["Mo", "4i", 0.2712, 0, 0.9047], ["O", "4i", 0.1393, 0, 0.0383], ["O", "4i", 0.2003, 0, 0.6318], ["O", "8j", 0.0387, 0.1513, 0.3036], ["O", "8j", 0.1309, 0.3482, 0.0225], ["O", "8j", 0.1342, 0.3573, 0.6113]]}}, "values": {"volume_Å3_per_atom": 13.28, "density_g_per_cm3": 3.84, "formation_energy_eV_per_atom": -2.472, "band_gap_eV": 5.04, "least_direct_gap_eV": 5.08, "magnetic_order": "none"}, "measured": ["Measured at 293 K: a = 10.157 Å, b = 9.246 Å, c = 7.030 Å and β = 105.90° (Gemmi et al., Journal of Applied Crystallography, 2015; COD 2300504). The relaxed volume is 0.4% larger. In the measured cell, the relaxed fractional coordinates put every atom within 0.10 Å of its measured place."], "notes_on_the_results": {"notes": ["Relaxed MgMoO₄: space group C2/m, 24 atoms in the primitive cell, 13.28 Å³ per atom, 3.84 g/cm³", "Neighbours: Mg1 and Mg2 have 6 O at 2.03 to 2.17 Å [MgO₆ octahedron, angles 80 to 99°]. Mo1 and Mo2 have 4 O at 1.73 to 1.84 Å [MoO₄ tetrahedron, angles 105 to 120°]. O1 has 1 Mo at 1.84 Å and 3 Mg (1 at 2.14 and 2 at 2.17 Å). O2, O4 and O5 have 1 Mo at 1.73 to 1.75 Å and 1 Mg at 2.03 to 2.06 Å. O3 has 1 Mo at 1.80 Å and 2 Mg at 2.07 and 2.11 Å. The shortest Mg–Mg distance is 3.21 Å and Mg–Mo 3.44 Å.", "Formation energy: −2.472 eV per atom, from hcp Mg (space group P6_3/mmc), bcc Mo (space group Im-3m) and O₂ molecules.", "Magnetism: no moments.", "r²SCAN had relaxed the crystal to 13.38 Å³ per atom.", "Band gap (r²SCANh): 5.04 eV, indirect, from the zone-boundary point k = (1, 0, 0) to Γ. The least direct gap is 5.08 eV, at Γ. On this structure r²SCAN's gap is 4.19 eV, and its least direct gap is 4.23 eV. Here k is in the reciprocal axes of the conventional cell."]}, "run_times": {"this_calculation": ["r²SCAN single point, 2 runs (24 atoms): 7 s (36 k-points, spin-polarised) and 14 s (147 k-points) on 16 vCPUs (Intel Xeon).", "r²SCAN single point, 2 runs (24 atoms): 7 s (12 k-points) and 38 s (120 k-points) on 4 vCPUs.", "r²SCAN relaxation (24 atoms, 36 k-points, 5 steps): 14 s on 4 vCPUs (Intel Xeon 6975P-C).", "r²SCANh relaxation (24 atoms, 12 k-points, 5 steps): 2.3 min on 16 vCPUs (Intel Xeon).", "r²SCAN single point with band energies, 4 runs (24 atoms, 36 k-points): from 5 s (bands at 17 k-points) to 27 s (bands at 77 k-points) on 16 vCPUs, summing to 48 s.", "r²SCANh single point with band energies (24 atoms, 18 k-points, bands at 5 k-points): 29 s on 16 vCPUs (AMD EPYC).", "Together these used 67 vCPU-minutes."]}}